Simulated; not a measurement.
{"formula": "CaCu3Ga2Ta2O12", "space_group": "Pn-3", "property": "magnetocrystalline anisotropy and orbital moments", "method": {"name": "r²SCAN with spin–orbit coupling, by second variation with a local stand-in for r²SCAN's exchange–correlation kernel in the spins' response", "program": "dft", "known_error": "Our tests hardly cover such a crystal, and so don't give its error."}, "notes": ["In the calculated order, spins are opposed in all of the Cu–Cu pairs at 3.73 Å and in none at 5.28 Å. The real crystal's pattern can be another.", "The crystal and its order are cubic, so to second order in the coupling no direction is favoured. The fourth-order constant that is left isn't calculated.", "Orbital moments are means over a site's atoms, within atomic spheres, in second variation, and positive where parallel to the atom's spin.", "The finest k-mesh has 27 points, with 224 empty bands and a smearing of 0.05 eV.", "The remaining notes are on the crystal's structure and ground state.", "In our tests on ten oxides and oxychlorides of divalent Cu, the gap in r²SCAN with a U missed measured ones by 0.4 eV on average, and was from 1.0 too narrow to 0.4 too wide.", "r²SCAN+U can choose the wrong magnetic order, or give one to a crystal that really has none."], "caution": "Some of these results are doubtful; see the notes after them.", "structure": {"origin_choice": 2, "cell": {"a": 7.462}, "sites": [["Ca", "2a", 0.25, 0.25, 0.25], ["Cu", "6d", 0.25, 0.75, 0.75], ["Ga", "4b", 0, 0, 0], ["Ta", "4c", 0.5, 0.5, 0.5], ["O", "24h", 0.0537, 0.5724, 0.7497]], "relaxed_in": "r²SCAN+U (U = 3 eV on Cu)", "starting_structure": "a calculated one from the Open Quantum Materials Database"}, "values": {"anisotropy_constant_MJ_per_m3": null, "orbital_moments_μB": {"spins along a": {"Cu": 0.044}}}, "ground_state": {"method": "r²SCAN+U", "program": "dft", "energy_above_hull_meV_per_atom": 35, "magnetic_order": "antiferromagnetic"}, "notes_on_the_results": {"notes": ["These values may be far off, even in sign, since it is an insulator whose Cu has 5 of one spin's d orbitals, and 4 of the other's, over 80% full.", "Spin–orbit coupling is added to the collinear state by second variation. In r²SCAN the spin moments within atomic spheres are Cu ±0.66, O ±0.08 μB. This calculation leaves out the U, so its moments and gap differ from the ground state's. Without spin–orbit coupling, and on a rough k-mesh, the gap is about 1.7 eV."]}, "run_times": {"this_property": ["r²SCAN single point with force-theorem magnetic anisotropy (40 atoms, 3×3×3 k-mesh, spin-polarised): 69 s on 16 vCPUs (AMD EPYC)."]}}